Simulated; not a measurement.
{"formula": "CsBa2SnS4Cl", "space_group": "I4/mcm", "property": "spin–orbit splittings at the band edges", "method": {"name": "r²SCAN with spin–orbit coupling", "program": "dft", "known_error": "In our tests on 11 semiconductors with no atom heavier than tellurium, r²SCAN's split-off energies were typically 5% under the measured ones (in Carrier and Wei, arXiv:cond-mat/0403409), while its gaps are usually too narrow, and its spin splittings have had only one test against measurement (Sakano et al., arXiv:1205.3005)."}, "notes": ["The bands, and so the gap, were made self-consistent with spin–orbit coupling, with no atom moved.", "The crystal has an inversion, which with time reversal keeps every level twofold, so no band's spins are split.", "Coordinates of k are in the reciprocal axes of the conventional cell.", "The remaining notes are on the crystal's structure and ground state.", "The gap in r²SCAN+rVV10 is typically 20 to 30% too narrow, by our tests."], "values": {"r²SCAN_gap_without_the_coupling_eV": 2.73, "r²SCAN_gap_with_the_coupling_eV": 2.73, "valence_top_at": "near k = (0.52, 0.47, 0)", "conduction_bottom_at": "zone-boundary point k = (0, 0, 1)", "valence_spin_splitting_meV": 0, "valence_spin_splitting_coefficient_α_eV_Å": 0, "conduction_spin_splitting_meV": 0, "conduction_spin_splitting_coefficient_α_eV_Å": 0}, "measured": ["Measured on CsBa2SnS4Cl (α, monoclinic): band gap 2.6 eV."], "structure": {"cell": {"a": 8.719, "c": 14.182}, "sites": [["Cs", "4a", 0, 0, 0.25], ["Ba", "8h", 0.1607, 0.6607, 0], ["Sn", "4b", 0, 0.5, 0.25], ["S", "16l", 0.1448, 0.6448, 0.3616], ["Cl", "4c", 0, 0, 0]], "relaxed_in": "r²SCAN+rVV10", "starting_structure": "a calculated one from the Open Quantum Materials Database"}, "ground_state": {"method": "r²SCAN+rVV10", "program": "dft", "energy_above_hull_meV_per_atom": 0, "magnetic_order": "none"}, "notes_on_the_results": {"notes": ["Without the coupling, neither edge is a threefold level that lies clear of the other bands, so no split-off energy is given."]}, "run_times": {"this_property": ["r²SCAN single point, 2 runs (18 atoms): 9 s (16 k-points) and 16 s (75 k-points) on 4 vCPUs (AMD EPYC).", "r²SCAN single point with band energies (18 atoms, 16 k-points, bands at 37 k-points): 10 s on 16 vCPUs (AMD EPYC).", "r²SCAN single point with band energies, 2 runs (18 atoms, 16 k-points): 16 s (bands at 16 k-points) and 22 s (bands at 21 k-points) on 4 vCPUs (AMD EPYC).", "r²SCAN+SOC single point with band energies (18 atoms, 16 k-points, with a search for the band edges over many further k-points): 27 s on 16 vCPUs (AMD EPYC).", "Together these used 14 vCPU-minutes."]}}